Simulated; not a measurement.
{"formula": "Ga4SnSe7", "space_group": "Pc", "property": "relaxed structure and formation energy", "method": {"name": "r²SCAN+rVV10", "program": "dft", "known_error": "On compounds with a large volume per atom in our tests, it missed measured formation enthalpies by 0.06 eV per atom and volumes by 1.7% on average. Its competing phases and elements may have used any of our builds. Put on one zero, their energies agreed within 0.13 meV per atom in nine of ten, but about one magnetic run in fifty ended in another state."}, "notes": ["A learned potential took the relaxation's first steps, and DFT finished it. No distortion of lower symmetry was looked for, except any that an order of spins or orbitals brings, so the crystal may be unstable against one.", "The values with spin–orbit coupling rest on a further run, with no atom moved. All the others leave it out.", "The hull is built from a list of measured and predicted phases of these elements, in the same method. Most of those were relaxed by a learned potential and then loosely by DFT, which in a few left the potential's cell as it was.", "A label such as Ga1 counts that element's sites, in the structure's order.", "The formation energy is relative to α-Ga, grey Sn and trigonal Se.", "Our list of phases has no other structure of this formula, so none was compared.", "The gap in r²SCAN+rVV10 is typically 20 to 30% too narrow, by our tests."], "values": {"formation_energy_eV_per_atom": -0.664, "energy_above_hull_meV_per_atom": 0, "cohesive_energy_eV_per_atom": 3.54, "band_gap_eV": 2.14, "gap_is_direct": false, "least_direct_gap_eV": 2.21, "density_g_per_cm3": 4.99, "volume_Å3_per_atom": 26.37, "magnetic_order": "none", "formation_energy_with_spin_orbit_eV_per_atom": -0.661, "band_gap_with_spin_orbit_eV": 2.12, "least_direct_gap_with_spin_orbit_eV": 2.15, "dimensions_of_bonding": 3, "is_polar": true, "nearest_neighbours_Å": {"Ga–Se": 2.35, "Sn–Se": 2.78}, "neighbours": {"Ga1, Ga2, Ga3 and Ga4": "4 Se at 2.35 to 2.46 Å [GaSe₄ tetrahedron, angles 101 to 120°]", "Sn": "4 Se (2 at 2.78 and 2 at 3.07 Å) [SnSe₄, all to one side, with angles of 79 to 156°]", "Se1, Se5, Se6 and Se7": "2 Ga at 2.38 to 2.43 Å (101 to 104° apart) and 1 Sn at 2.78 to 3.07 Å", "Se2 and Se4": "3 Ga at 2.42 to 2.46 Å", "Se3": "2 Ga at 2.35 Å (102° apart)"}, "shortest_distances_of_other_pairs_Å": {"Ga–Sn": 3.63, "Ga–Ga": 3.67}, "lowest_mixture_of_other_formulas": [{"formula": "Ga2Se3", "space_group": "Cc", "share_of_atoms": 0.625, "formation_energy_eV_per_atom": -0.694, "structure_is_from": "the Materials Project"}, {"formula": "Ga2Sn2Se5", "space_group": "Pna2_1", "share_of_atoms": 0.375, "formation_energy_eV_per_atom": -0.604, "structure_is_by_analogy": true}], "energy_above_that_mixture_meV_per_atom": -4}, "measured": ["Measured at an unlisted temperature: a = 7.577 Å, b = 6.666 Å, c = 13.023 Å and β = 106.68° (Luo et al., Chemistry of Materials, 2014; COD 4001921). The relaxed volume is 0.5% larger. In the measured cell, the relaxed fractional coordinates put every atom within 0.04 Å of its measured place.", "Measured: band gap 2.55 eV (monoclinic, single crystal).", "Measured: band gap 2.55 eV.", "Measured: density 5.009 g/cm³ (monoclinic, single crystal, X-ray density).", "Measured: volume 26.25 Å³/atom (293 K, diffraction)."], "structure": {"cell": {"a": 7.592, "b": 6.676, "c": 13.044, "beta": 106.78}, "sites": [["Ga", "2a", 0, 0.0614, 0], ["Ga", "2a", 0.2489, 0.4238, 0.5076], ["Ga", "2a", 0.3726, 0.2476, 0.2429], ["Ga", "2a", 0.5031, 0.073, 0.0028], ["Sn", "2a", 0.847, 0.3685, 0.1936], ["Se", "2a", 0.0909, 0.0583, 0.194], ["Se", "2a", 0.2115, 0.2444, 0.9232], ["Se", "2a", 0.3727, 0.413, 0.695], ["Se", "2a", 0.487, 0.2683, 0.4393], ["Se", "2a", 0.6096, 0.0537, 0.1965], ["Se", "2a", 0.7293, 0.2676, 0.9535], ["Se", "2a", 0.9539, 0.2745, 0.4344]], "relaxed_in": "r²SCAN+rVV10", "before_relaxation": {"source": "a measured one from the Crystallography Open Database", "space_group": "Pc", "cell": {"a": 7.577, "b": 6.666, "c": 13.023, "beta": 106.68}, "sites": [["Ga", "2a", 0, 0.0616, 0], ["Ga", "2a", 0.2491, 0.4235, 0.5075], ["Ga", "2a", 0.3723, 0.2482, 0.2421], ["Ga", "2a", 0.5039, 0.0732, 0.0023], ["Sn", "2a", 0.8464, 0.3718, 0.1912], ["Se", "2a", 0.09, 0.0601, 0.1941], ["Se", "2a", 0.2121, 0.2449, 0.9241], ["Se", "2a", 0.3688, 0.412, 0.6948], ["Se", "2a", 0.4854, 0.2689, 0.439], ["Se", "2a", 0.6092, 0.056, 0.1958], ["Se", "2a", 0.7288, 0.2666, 0.9505], ["Se", "2a", 0.9546, 0.2755, 0.4351]]}}, "notes_on_the_results": {"notes": ["Through its 4 Se, each Ga shares an edge with 0 to 1 Sn, and corners with 5 to 6 Ga (Ga–Se–Ga 101 to 109°) and 0 to 2 Sn. Through its 4 Se, Sn shares edges with 2 Ga, and corners with 4 Ga.", "The relaxed crystal is itself among the listed phases, and the Materials Project or the COD lists a sample in its space group.", "No moments survive from a start with parallel spins.", "The band gap is indirect, from the zone-boundary point k = (0.5, 0, 0) to Γ. The least direct gap lies at Γ. Here k is in the reciprocal axes of the conventional cell."]}, "run_times": {"relaxation_and_ground_state": ["The learned potential PET-MAD, first guess at the structure, which DFT may not use (24 atoms): 11 s on 4 vCPUs (AMD EPYC).", "r²SCAN+rVV10 single point, 2 runs (24 atoms): 15 s (18 k-points, spin-polarised) and 27 s (72 k-points) on 16 vCPUs (AMD EPYC).", "r²SCAN+rVV10 single point (24 atoms, 12 k-points): 17 s on 4 vCPUs (AMD EPYC).", "r²SCAN+rVV10 relaxation (24 atoms, 18 k-points, 6 steps): 20 s on 16 vCPUs (AMD EPYC).", "r²SCAN+rVV10 single point with band energies, 2 runs (24 atoms, 18 k-points): 22 s (bands at 21 k-points) and 38 s (bands at 68 k-points) on 16 vCPUs (AMD EPYC).", "r²SCAN+rVV10+SOC single point with band energies (24 atoms, 12 k-points, bands at 10 k-points): 40 s on 16 vCPUs (AMD EPYC).", "Together these used 45 vCPU-minutes."]}}